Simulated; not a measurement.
{"film": "amorphous In–Ga oxide (In:Ga = 1:5)", "defect": "one F in place of an O", "series": "F atoms in place of O in amorphous In–Ga oxide (In:Ga = 1:5), from site to site", "method": "Plane-wave PAW DFT in our DFT code, at the one k-point (¼, ¼, ¼) and at the film's own fixed lattice. r²SCAN found the structures, with the middle of a smooth cutoff at 330 eV in the searches and then at 540 eV. HSE06, DD-PBE0 and HISS are single points at those structures, at 510 eV. DD-PBE0 has 1/ε∞ = 0.298 of exact exchange, by the film's calculated ε∞, and HISS is a double range-separated hybrid. An even number of electrons was relaxed without spin, and then tested for a lower magnetic state in r²SCAN, but not in the hybrids. \"HSE06, relaxed\" is no single point, but has each structure converged again in HSE06. At each charge DFT relaxed starting structures about the site. Where a first round of those gave a form of the wanted sort, with an even number of electrons, a learned potential proposed more. The lowest form of that sort was taken, which needn't be the lowest in the cell. Where hops were searched, it then settled, step by step, into any lower minimum that it reaches with its charge kept, either over less than 0.2 eV or, if that minimum is no hop away, by a way no higher than its lowest hop. The film wasn't annealed about it. At +1 it's the ion F⁻ at the chosen O's site, or within 2.5 Å of it. At −1, r²SCAN searched for a form that traps two further electrons on metals, of which one lies within 4.2 Å of that site or of the ion. Where there is none, or the level (+1/−1) lies over the conduction edge, it's a shallow donor as far as this search shows, and any such trap is at most metastable. Its starts had the ion at or beside its site, so that form and level are for an ion that has had no time to diffuse away. Parting into a neutral vacancy and a distant ion is often lower, and is estimated apart, where both were calculated. That adds the vacancy's formation energy to that of the added ion that is its cell's lowest in r²SCAN, with no interaction or barrier. Charge 0 wasn't searched, since all three traps of one electron that we tested gave it to the band in a larger cell. A formation energy has the Fermi level at the same method's conduction edge, counts F from ½F₂ and O from ½O₂ at rest, and has Kumagai and Oba's correction for a charge's images. A level (q/q′) is the Fermi level at which those charges' lowest forms tie. Unless they say otherwise, levels are counted from the same method's conduction edge in the perfect cell, with its atoms at rest, so a positive one is in the band. The valence edge is that cell's highest filled level, and a level under it means that the holes would rather be in the band. Two charges' forms may lie at different places, and what is calculated from both then includes the energy of that move. The edges are from a 2×2×2 mesh through Γ. Electrons that spread over more than a quarter of the atoms are the band's, and give no value. Atoms' charges and spins, lengths and harmonic wavenumbers are r²SCAN's, the last with all but the defect's own atoms held. A free energy adds the ideal gases, those atoms' modes and an O₂'s spin states, less the chosen O's three modes for each O of the film that those atoms include or replace, and no other change in the film's vibrations or edges. To see whether the glass itself had relaxed, each of r²SCAN's forms was undone and relaxed, which can miss a gain. A form one hop away wasn't, and may include one. It's the end of a hop that was recorded, and others may end lower. In, Ga and Zn count as bonded to O, F or N within 2.65, 2.35 and 2.5 Å, and to Cl within 0.35 more. Two anions are bonded within 2.1 Å, or 2.3 with Cl. A metal's count of O leaves out an added O₂. Its bond to O is broken or made if it passes that length by 0.15 Å on both sides. Coordinates are in Å from the middle of the defect's anions, or from the O that has most of a lone hole, as are a form's distances to the chosen site and to other forms. The film's change leaves out any atom that is added or taken out, with its bonds.", "film's_making": "The film is modelled by 8 cubic, periodic and stoichiometric cells of 180 atoms, with no surface and no hydrogen of their own. A learned potential cooled each from a melt, at 10 K/ps from 1,900 to 700 K, at no pressure. r²SCAN relaxed the cells to zero pressure, though a cube keeps a shear stress of about 1 GPa, and aged them: it put a vacancy (neutral, and +2) or a proton at each O, or a hydride beside each metal atom, relaxed, undid that and relaxed again, and kept any form that was over 0.04 eV lower with no O–O or metal–metal bond. A wider search can still find lower ones. A sputtered or ALD film isn't made so, and its structure may differ.", "known_errors": "At 30 sites of ten such defects in three compositions, r²SCAN's search was repeated with up to twice the starts and other random shakes. Of their 55 forms, 51 kept their energy within 0.05 eV. The other four differed by 0.3 to 0.5 eV (20 to 35% of r²SCAN's mean gap), two each way, so a search can miss a lower form. The two that fell were among the five traps beside F or Cl, so the level (+1/−1) may well be too high, there by 0.15 eV. In cells four times as large, relaxed again in r²SCAN at the lower cutoff and with no new search, 55 formation energies moved by 0.13 eV, and 39 levels by 0.12 (root mean squares; both about 9% of that gap). Those of charged added O, of two holes and of two trapped electrons moved by up to 0.5. At the same structures, 16 r²SCAN levels differed in VASP by 0.04 eV, and 47 formation energies by 0.08 (root mean squares; 3 and 6% of that gap). From each method's conduction edge, 27 two-electron levels of added O, and of N, F or Cl in an O's place, lay on average 0.60 eV higher in r²SCAN than in the RPA with G₀W₀'s edge, and 0.42 higher in HSE06 (20 and 14% of G₀W₀'s gap). DD-PBE0's and HISS's differed from the RPA's by 2 and 4% of it (root mean squares).", "lab_check": "No energy or level of this defect in an amorphous film was compared with a measurement, so those and their trends with composition are unchecked. In crystals, the enthalpies of making ZnF₂ and GaF₃ from their metals' oxides and F₂, with O₂ given off, were compared with measured ones, at 298 K and with r²SCAN's harmonic modes. HSE06's were 2.5% off (0.05 eV for each F; a root mean square), within our bar of 0.2 eV, r²SCAN's and DD-PBE0's 3%, and HISS's 6%. In crystalline In₂O₃ and ZnO, r²SCAN's search found no form that traps further electrons. That agrees with measured films of In₂O₃ and (Mg,Zn)O, in which F is a shallow donor, though most of their F gives no carrier. HSE06's gap of amorphous InGaZnO₄ is 21% under measured ones, and DD-PBE0's and HISS's are 8 to 9% over.", "cell": {"atoms": "In12 Ga60 O108", "side_Å": 13.06, "film's_density_g/cm³": 5.5}, "site": "cell 4, site 140 (Ga4), an O that was chosen at random, apart from its cell's others", "that_O_in_the_perfect_film": {"its_metals_(and_how_many_O_each_has)": "Ga at 1.89 Å (4 O), Ga at 1.93 Å (5 O), Ga at 2.06 Å (5 O), Ga at 2.28 Å (5 O)", "Bader_charge_e": -1.36, "electron's_potential_energy_over_the_mean_at_O_eV": 0.18, "atoms_within_3.5_Å_of_it_xyz": "O 0.00 0.00 0.00; Ga -1.54 -0.11 1.09; Ga 1.72 -0.83 -0.33; Ga -0.83 -0.75 -1.73; Ga 0.93 1.68 1.23; O -2.33 -0.82 -0.45; O 2.32 0.55 0.87; O 0.87 -1.63 -1.86; O -0.24 2.70 0.19; O -0.47 0.90 -2.56; O -0.10 1.08 2.68; O 1.52 -2.45 0.69; O -1.16 -1.42 2.35; Ga -0.31 2.53 -1.65; O -2.36 1.45 1.50; Ga 0.37 -2.40 2.13"}, "cell's_gap_eV": {"r²SCAN": 2.01, "HSE06": 3.14, "DD-PBE0": 4.34, "HISS": 4.18, "HSE06, relaxed": 3.17}, "calculated_static_permittivity_in_the_correction": 11.8, "charges": [{"charge": "+1", "starting_structures": "26", "it_is": "a fluoride ion", "its_anions": [{"atom": "F", "its_metals_(and_how_many_O_each_has)": "Ga at 1.97 Å (4 O), Ga at 2.08 Å (4 O)", "Bader_charge_e": -0.81}], "from_the_chosen_site_Å": 0.12, "film's_change": {"furthest_move": "O by 0.85 Å", "move_over_0.5_Å": "5 O and 1 Ga", "bonds_broken": "1 In–O and 4 Ga–O", "bonds_made": "3 Ga–O"}, "atoms_within_3.5_Å_xyz": "F 0.00 0.00 0.00; Ga 1.79 -0.73 -0.36; Ga -0.84 -0.70 -1.77; O -2.28 -0.79 -0.50; O 2.23 0.76 0.74; Ga 0.94 1.88 1.37; O 0.88 -1.52 -1.84; Ga -2.26 -0.18 1.25; O -0.49 0.98 -2.51; O -0.11 2.85 0.19; O 1.56 -2.31 0.69; O -1.17 -1.23 2.35; O -2.19 1.62 1.35; Ga 0.35 -2.20 2.09; O -0.08 1.29 2.79; Ga -0.30 2.62 -1.63", "its_own_atoms'_wavenumbers_cm⁻¹": [410, 320, 194], "formation_energy_eV": {"r²SCAN": -1.24, "HSE06": -1.06, "DD-PBE0": -0.64, "HISS": -0.91, "HSE06, relaxed": -1.01}, "of_which_the_images'_correction_in_r²SCAN_eV": 0.07, "to_add_for_a_free_energy_eV": {"against": "1 bar of F₂ and 0.2 bar of O₂"}}, {"charge": "−1", "starting_structures": "52, of which 36 shared their charge with a band, or had no bond to hold it", "it_is": "a fluoride ion, with two electrons trapped near it", "its_anions": [{"atom": "F", "its_metals_(and_how_many_O_each_has)": "Ga at 2.00 Å (4 O), Ga at 2.01 Å (4 O)", "Bader_charge_e": -0.81}], "trapped_electrons": {"of_the_highest_filled_level": "Ga with 3 O has 33% (and gains 0.84 e), In with 5 O has 8% (and gains 0.21 e)", "closest_of_those_metals": "Ga–In at 2.80 Å, against 3.28 in the perfect film"}, "from_the_chosen_site_Å": 0.22, "film's_change": {"furthest_move": "O by 1.40 Å", "move_over_0.5_Å": "3 O and 1 Ga", "bonds_broken": "2 Ga–O", "bonds_made": "2 Ga–O"}, "atoms_within_3.5_Å_xyz": "F 0.00 0.00 0.00; Ga -0.82 -0.60 -1.72; Ga 1.84 -0.73 -0.33; O 0.92 -1.46 -1.82; O 2.31 0.79 0.71; Ga 1.03 1.91 1.34; O -2.41 -0.60 -0.57; O -0.34 1.03 -2.50; O -0.06 2.87 0.19; O 1.65 -2.24 0.77; Ga -2.69 -0.02 1.19; O 0.02 1.26 2.75; Ga 0.49 -1.96 2.32; O -2.22 1.73 1.41; Ga -0.23 2.68 -1.64", "its_own_atoms'_wavenumbers_cm⁻¹": [374, 349, 191], "trapped_electrons'_Kohn–Sham_level_from_the_conduction_edge_eV": {"r²SCAN": -0.2, "HSE06": -0.69, "DD-PBE0": -1.66, "HISS": -1.11, "HSE06, relaxed": -0.9}, "formation_energy_eV": {"r²SCAN": 0.78, "HSE06": 0.69, "DD-PBE0": 0.28, "HISS": 0.62, "HSE06, relaxed": 0.63}, "of_which_the_images'_correction_in_r²SCAN_eV": 0.11, "to_add_for_a_free_energy_eV": {"against": "1 bar of F₂ and 0.2 bar of O₂"}}], "between_the_charges'_forms_in_r²SCAN_Å": {"+1 and −1": 0.1}, "levels_from_the_conduction_edge_eV": {"(+1/−1)": {"r²SCAN": 1.01, "HSE06": 0.87, "DD-PBE0": 0.46, "HISS": 0.76, "HSE06, relaxed": 0.82}}, "stablest_of_these_charges_at_the_conduction_edge,_before_any_hop": {"r²SCAN": "+1", "HSE06": "+1", "DD-PBE0": "+1", "HISS": "+1", "HSE06, relaxed": "+1"}, "those_methods_agree_on_it": true, "formation_energy_of_this_site's_bare_vacancy,_before_any_settling_elsewhere,_by_charge_eV": {"+2": {"r²SCAN": 3.29, "HSE06": 3.5, "DD-PBE0": 4.52, "HISS": 4.39, "HSE06, relaxed": 3.56}, "0": {"r²SCAN": 3.97, "HSE06": 3.79, "DD-PBE0": 3.89, "HISS": 4.18, "HSE06, relaxed": 3.78}}, "energy_of_filling_it_from_½F₂,_with_electrons_at_the_conduction_edge_eV": {"from charge 0 to +1": {"r²SCAN": -5.21, "HSE06": -4.85, "DD-PBE0": -4.53, "HISS": -5.08, "HSE06, relaxed": -4.8}, "from charge +2 to +1": {"r²SCAN": -4.52, "HSE06": -4.56, "DD-PBE0": -5.16, "HISS": -5.29, "HSE06, relaxed": -4.58}}, "if_it_parts_into_that_vacancy_and_a_distant_ion": {"added_ions_compared_in_this_cell": 2, "formation_energy_of_the_lowest_at_−1_eV": {"r²SCAN": -3.68, "HSE06": -3.63, "DD-PBE0": -4.16, "HISS": -4.15, "HSE06, relaxed": -3.65}, "its_sum_with_the_neutral_vacancy's_eV": {"r²SCAN": 0.29, "HSE06": 0.16, "DD-PBE0": -0.27, "HISS": 0.03, "HSE06, relaxed": 0.13}, "that_sum_over_the_searched_form_at_−1_eV": {"r²SCAN": -0.5, "HSE06": -0.53, "DD-PBE0": -0.55, "HISS": -0.59, "HSE06, relaxed": -0.5}, "level_(+1/−1)_with_that_sum,_from_the_conduction_edge_eV": {"r²SCAN": 0.76, "HSE06": 0.61, "DD-PBE0": 0.18, "HISS": 0.47, "HSE06, relaxed": 0.57}}, "notes": ["At charge +1, this is the form into which it settled while its hops were searched, 0.02 eV under the first search's lowest in r²SCAN. ", "At charge +1, the film doesn't go back once the defect is undone, but in r²SCAN stays 0.08 eV over where it began.", "At charge −1, in r²SCAN, the highest filled level lies over the conduction edge or within 0.3 eV of it, so in a larger cell the band may take its electrons.", "At charge −1, the film doesn't go back once the defect is undone, but in r²SCAN stays 0.11 eV over where it began.", "In r²SCAN, HSE06, DD-PBE0, HISS and relaxed HSE06 it's a shallow donor here, unless the ion can leave its site behind, and this form at −1 is at most metastable."], "note_on_the_runs": "A run of rough relaxations has up to four, with the time of all and the steps of the longest.", "run_times": ["rough r²SCAN relaxations of a search, in our DFT code, 44 runs (180 atoms): 161 to 3,419 s each on 4 vCPUs (AMD EPYC, AMD EPYC 9755, Intel Xeon).", "relaxations with a learned potential, and not DFT (180 atoms): 6 s on one shared H100.", "r²SCAN relaxation and single point, in our DFT code, 6 runs (180 atoms): 188 to 804 s each on 8 vCPUs (AMD EPYC, AMD EPYC 9755, Intel Xeon).", "single points in HSE06, DD-PBE0, HISS, with the search for lower states, in our DFT code, 3 runs (180 atoms): 40 to 104 s each on one H100.", "HSE06 relaxation and single point, in our DFT code, 3 runs (180 atoms): 24 to 29 s each on one H100.", "r²SCAN force constants by finite differences, in our DFT code, 4 runs (180 atoms): 195 to 459 s each on 8 vCPUs (AMD EPYC, AMD EPYC 9755, Intel Xeon).", "the molecule F₂ in each method, with its modes, in our DFT code (2 atoms): 280 s on 8 vCPUs (Intel Xeon).", "the molecule O₂ in each method, in our DFT code (2 atoms): 52 s on one H200.", "rough r²SCAN relaxations of a search, in our DFT code (180 atoms): 13 s on one H200.", "r²SCAN relaxation and single point, in our DFT code (180 atoms): 11 s on one H200.", "single points in HSE06, DD-PBE0, HISS, with the search for lower states, in our DFT code (180 atoms): 37 s on one H200.", "HSE06 relaxation and single point, in our DFT code (180 atoms): 20 s on one H200.", "single points in r²SCAN, HSE06, DD-PBE0, HISS, with the search for lower states, in our DFT code (180 atoms): 137 s on one H200.", "single points in HSE06, with the search for lower states, in our DFT code (180 atoms): 36 s on one H200."]}